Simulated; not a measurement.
{"formula": "AuSb3Se3", "space_group": "P2_1/m", "property": "Mössbauer parameters", "of": {"nucleus": "121Sb"}, "method": {"name": "r²SCAN+rVV10", "program": "dft", "known_error": "In our tests its isomer shifts missed 16 measured ones by 0.5 mm/s on average, and its quadrupole couplings missed 83 measured ones of various elements, three of them Sb's, by 10% in the median."}, "notes": ["The parameters are for atoms at rest. Velocities are for the γ ray of 37.13 keV. The coupling is eQVzz, for the ground level's tabulated quadrupole moment Q of −543 mb (Stone, IAEA, INDC(NDS)-0833, 2021). A site's number counts its element's sites in the structure's order.", "The isomer shift is against InSb, from the density at the nucleus by a straight line that is fitted to the measured shifts of 16 sites. In our tests that line put InSb itself at +0.47 mm/s, and not at zero. How well it ranks similar crystals hasn't been tested.", "Spin–orbit coupling is left out, which can move the gradients at and beside Au and Sb. In our tests it moved some heavy elements' by next to nothing, and Bi's in Bi₂Se₃ by over half."], "caution": "Some of these results are doubtful; see the notes after them.", "structure": {"cell": {"a": 8.109, "b": 3.951, "c": 11.399, "beta": 89.71}, "sites": [["Au", "2e", 0.1312, 0.25, 0.3709], ["Sb", "2e", 0.1162, 0.25, 0.6136], ["Sb", "2e", 0.1228, 0.25, 0.1224], ["Sb", "2e", 0.6224, 0.25, 0.6575], ["Se", "2e", 0.1312, 0.25, 0.8857], ["Se", "2e", 0.6314, 0.25, 0.3634], ["Se", "2e", 0.6251, 0.25, 0.8867]], "relaxed_in": "r²SCAN+rVV10", "starting_structure": "a calculated one from the Alexandria database"}, "values": {"sites": {"Sb1": {"isomer_shift_mm_per_s": -3.14, "quadrupole_coupling_mm_per_s": 4.05, "Vzz_1e21_V_per_m2": -9.24, "asymmetry": 0.31, "Vzz_axis": "at 29° to its shortest bond (to Au)"}, "Sb2": {"isomer_shift_mm_per_s": -4.79, "quadrupole_coupling_mm_per_s": 7.67, "Vzz_1e21_V_per_m2": -17.5, "asymmetry": 0.06, "Vzz_axis": "along c (along its bonds to Au and Se)"}, "Sb3": {"isomer_shift_mm_per_s": -3.61, "quadrupole_coupling_mm_per_s": -3.32, "Vzz_1e21_V_per_m2": 7.58, "asymmetry": 0.18, "Vzz_axis": "towards a neighbouring Se"}}, "mean_isomer_shift_mm_per_s": -3.84}, "ground_state": {"method": "r²SCAN+rVV10", "program": "dft", "energy_above_hull_meV_per_atom": 62, "magnetic_order": "none"}, "notes_on_the_results": {"notes": ["At Sb1, a coarser mesh of k-points changes the quadrupole coupling by 0.29 mm/s.", "At Sb3, a coarser mesh of k-points changes the quadrupole coupling by 0.35 mm/s.", "By Löwdin's projections, Sb1's valence shell holds 1.85 s and 3.10 p electrons, of which the p orbital along the axis of Vzz holds 1.11 electrons, and the two across it 0.99 each on average; Sb2's valence shell holds 1.85 s and 2.65 p electrons, of which the p orbital along the axis of Vzz holds 1.01 electrons, and the two across it 0.82 each on average; Sb3's valence shell holds 1.83 s and 2.89 p electrons, of which the p orbital along the axis of Vzz holds 0.85 electrons, and the two across it 1.02 each on average. These counts move charge from anions to cations, so they compare only between sites with like neighbours, and to about 0.03 electron. In our tests an imbalance of under 0.2 electron followed the gradient poorly. In a few test crystals an s electron was worth about −19 mm/s of shift, and a p electron +1."]}, "run_times": {"this_property": ["r²SCAN+rVV10 single point with electric field gradients, 2 runs (14 atoms): 47 s (512 k-points) and 54 s (264 k-points) on 16 vCPUs (Intel Xeon).", "r²SCAN+rVV10 single point (14 atoms, 264 k-points): 19 s on 16 vCPUs (AMD EPYC).", "Together these used 32 vCPU-minutes."]}}